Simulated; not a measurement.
{"formula": "BaLaI5", "space_group": "P2_1/m", "property": "Bader charges", "method": {"name": "r²SCAN+rVV10, with Bader's analysis of the density", "program": "our DFT code", "known_error": "In our tests on over 100 crystals, our DFT code's and VASP's mean charges of an element differed by 0.01 e in the median, and by about 0.3 e at most, in perchlorates, where our DFT code's match a calculation with all the electrons."}, "notes": ["Sites are numbered by element in the order of the structure's list, and are given only where an element's atoms differ by 0.05 e or more.", "A Bader charge is not an oxidation state: in a salt it's usually smaller, and in an alloy it also counts how the atoms share the space.", "Our own script averages the atoms' charges, and gives any maximum of the density on a bond between two like atoms of a non-metal or metalloid to those atoms.", "The values leave out spin–orbit coupling.", "The remaining notes are on the crystal's structure and ground state.", "The gap of a halide in r²SCAN+rVV10 is typically 25 to 35% too narrow, by our tests.", "With spin–orbit coupling a gap in r²SCAN+rVV10 is usually too narrow, so it needn't be nearer the real one than the gap without."], "caution": "The crystal's structure or ground state is in some doubt; see the notes after the results.", "values": {"mean_charges_e": {"Ba": 1.49, "La": 1.87, "I": -0.67}, "charges_of_unlike_sites_e": {"I1": -0.73, "I2": -0.64, "I3": -0.64, "I4": -0.66, "I5": -0.68}, "mean_basin_volumes_Å3": {"Ba": 28.7, "La": 23.2, "I": 50.0}}, "structure": {"cell": {"a": 8.715, "b": 4.788, "c": 14.81, "beta": 88.77}, "sites": [["Ba", "2e", 0.0552, 0.25, 0.1549], ["La", "2e", 0.5757, 0.25, 0.6516], ["I", "2e", 0.1767, 0.25, 0.9307], ["I", "2e", 0.3127, 0.25, 0.4869], ["I", "2e", 0.6519, 0.25, 0.2883], ["I", "2e", 0.6375, 0.25, 0.8612], ["I", "2e", 0.9437, 0.25, 0.6632]], "relaxed_in": "r²SCAN+rVV10", "starting_structure": "a calculated one from the Materials Project"}, "ground_state": {"method": "r²SCAN+rVV10", "program": "our DFT code", "energy_above_hull_meV_per_atom": 62, "magnetic_order": "none"}, "notes_on_the_results": {"notes": ["The basins leave out 2% of the cell, where the density is under 0.001 electrons per bohr³.", "The remaining notes are on the crystal's structure and ground state.", "The crystal's strongest bonds, judged by their lengths, formed layers before its relaxation, and now form a three-dimensional network.", "Another structure of this formula, one from the Materials Project in space group Cc, lies 28 meV per atom below the crystal."]}, "run_times": {"this_property": ["Our DFT code, r²SCAN+rVV10 single point with Bader charges (14 atoms, 72 k-points): 36 s on 16 vCPUs (Intel Xeon)."]}}